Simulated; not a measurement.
{"formula": "Cu2HgSiTe2S2", "space_group": "C2", "property": "point defect", "of": {"defect": "S on Te's site"}, "method": {"name": "HSE06 supercell at one k-point, with the atoms held where r²SCAN left them after a search in PBEsol, and corrected for its size", "program": "VASP 6.6.1, with our DFT code for the band gap and the permittivities, and pydefect 0.10.1 for the correction"}, "notes": ["Charges from +2 to −2 were calculated, in a supercell of 48 atoms whose images lie 10.8 Å apart. There, at one mean-value k-point, away from Γ, VASP relaxed 16 defect structures with PBEsol, and then, with r²SCAN, the best at each charge that the defect held. A relaxation stops, often at its first step in the second functional, once it is predicted to gain under 4 meV more in the first or 8 meV in the second, and that gain is counted. One that runs out of steps may have up to 50 meV left. The size correction (after Kumagai and Oba) uses a static permittivity of 12.1 to 15.4 by axis, from our DFT code's perturbation theory with r²SCAN. That functional gives this crystal a direct gap of only 0.39 eV, so the permittivity is a rough one, from a coarse k-mesh that avoids the points of high symmetry.", "An electron that might trap itself beside it wasn't sought. Only the nearest neighbours are listed, so longer bonds may be left out.", "The remaining notes are on the crystal's structure and ground state.", "r²SCAN puts Cu's and Ag's filled d levels too high, so such a compound's gap is typically 0.6 to 1.1 eV too narrow, and can close."], "values": {"host_band_gap_eV": 1.01, "stable_charges": [0], "transition_levels": []}, "structure": {"cell": {"a": 12.314, "b": 5.816, "c": 5.8, "beta": 116.01}, "sites": [["Cu", "4c", 0.2499, 0, 0.3033], ["Hg", "2a", 0, 0.5007, 0], ["Si", "2b", 0, 0.0482, 0.5], ["Te", "4c", 0.1412, 0.7927, 0.861], ["S", "4c", 0.1261, 0.2376, 0.4032]], "relaxed_in": "r²SCAN", "starting_structure": "a calculated one from the Open Quantum Materials Database"}, "ground_state": {"method": "r²SCAN", "program": "our DFT code", "energy_above_hull_meV_per_atom": 76, "magnetic_order": "none"}, "notes_on_the_results": {"notes": ["VASP then ran HSE06 on two of the defect's structures and on the perfect cell, with the atoms held. Those are the states that were stable in r²SCAN or might become so, and the hybrid hasn't tested any other charge. The valence-band top is the perfect cell's highest level, moved by r²SCAN's step from its k-point to the true top, and the gap of 1.0 eV is HSE06's by our DFT code. These values leave out spin–orbit coupling, which narrows the ground state's gap by 0.04 eV.", "The defect is neutral at every Fermi level, with no level found in the gap. No positive state was found to be stable in the gap. No negative state was found to be stable in the gap (though the crossing (0/−1) lies only 0.46 eV inside the conduction band).", "Counting from the valence-band top, the study from r²SCAN's energies, in the same gap, has no level in the gap.", "At a charge of 0, it has 1 Si at 2.19 Å, 2 Cu at 2.36 Å and 1 Hg at 2.71 Å, where Te had 1 Si at 2.53 Å, 2 Cu at 2.60 Å and 1 Hg at 2.79 Å."], "on_the_method": {"known_error": "This sort of defect wasn't checked systematically, but donors' levels deeper than 0.1 eV were 0.3 eV from measured ones on average, and anion vacancies' 0.5 eV."}}, "run_times": {"this_property": ["Our DFT code, r²SCAN single point (8 atoms, 48 k-points): 9 s on 4 vCPUs (AMD EPYC).", "Our DFT code, HSE06 single point with band energies (8 atoms, 75 k-points, bands at 2 k-points): 3.2 min on 16 vCPUs (Intel Xeon).", "Our DFT code, r²SCAN single point with band energies (8 atoms, 5×5×5 k-mesh, bands at 4 k-points): 17 s on 4 vCPUs (AMD EPYC).", "Our DFT code, r²SCAN DFPT permittivity and Born charges with their ground state (8 atoms, 50 k-points): 2.5 min on 16 vCPUs (AMD EPYC).", "Our DFT code, r²SCAN DFPT Γ-point phonons with their ground state (8 atoms, 50 k-points): 13 min on 16 vCPUs (Intel Xeon).", "pydefect, finite-size charge corrections, 16 runs: 2 to 3 s each on 4 vCPUs, summing to 45 s.", "Its runs, timed or not, include those on the perfect crystal, and the semilocal search for the defect's structures."]}}